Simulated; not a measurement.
{"formula": "FrPb2Cl5", "space_group": "I4/mcm", "property": "electric field gradients and quadrupole couplings", "method": {"name": "r²SCAN+rVV10", "program": "dft", "known_error": "In our tests on 74 crystals, 83 quadrupole couplings of various elements lay typically 10% from the measured ones, and within 25% four times in five, though small ones can be far off."}, "notes": ["The gradients are for atoms at rest. Vzz is the tensor's principal value of largest size. A coupling is the size of eQVzz/h, for the isotope's tabulated quadrupole moment Q (Stone, IAEA, INDC(NDS)-0833, 2021). A site's number counts its element's sites in the structure's order.", "Spin–orbit coupling is left out, which can move the gradients at and beside Pb. In our tests it moved some heavy elements' by next to nothing, and Bi's in Bi₂Se₃ by over half.", "We haven't compared a gradient at Fr and Pb with measurement, so the known error doesn't cover it.", "The remaining notes are on the crystal's structure and ground state.", "Nearly all the compounds of Fr from which the hull is built are copies of like elements' compounds, so a missing competing phase is likelier than usual.", "Without spin–orbit coupling, the gap in r²SCAN+rVV10 of a halide of Tl or Pb is typically about 10% too narrow.", "With spin–orbit coupling a gap in r²SCAN+rVV10 is usually too narrow, so it needn't be nearer the real one than the gap without."], "caution": "Some of these results are doubtful; see the notes after them.", "values": {"sites": {"Fr": {"Vzz_1e21_V_per_m2": -0.81, "asymmetry": 0.0}, "Pb": {"Vzz_1e21_V_per_m2": 14.5, "asymmetry": 0.92}, "Cl1": {"Vzz_1e21_V_per_m2": -7.42, "asymmetry": 0.0, "Vzz_axis": "along c", "isotope": "35Cl", "quadrupole_coupling_size_MHz": 14.7, "highest_NQR_line_MHz": 7.33}, "Cl2": {"Vzz_1e21_V_per_m2": 3.71, "asymmetry": 0.52, "Vzz_axis": "towards a neighbouring Pb", "isotope": "35Cl", "quadrupole_coupling_size_MHz": 7.33, "highest_NQR_line_MHz": 3.82}}}, "structure": {"cell": {"a": 8.1, "c": 14.893}, "sites": [["Fr", "4a", 0, 0, 0.25], ["Pb", "8h", 0.166, 0.666, 0], ["Cl", "4c", 0, 0, 0], ["Cl", "16l", 0.153, 0.653, 0.3761]], "relaxed_in": "r²SCAN+rVV10", "starting_structure": "a guess, made by putting other elements into another crystal's structure, with its cell estimated from like compounds, by learned potentials and a fit to DFT's volumes"}, "ground_state": {"method": "r²SCAN+rVV10", "program": "dft", "energy_above_hull_meV_per_atom": 0, "magnetic_order": "none"}, "notes_on_the_results": {"notes": ["By Löwdin's projections, Cl1's p orbital along the axis of Vzz holds 1.95 electrons, and the two across it 1.78 each on average; Cl2's p orbital along the axis of Vzz holds 1.78 electrons, and the two across it 1.87 each on average. These counts move charge from anions to cations, so they compare only between sites with like neighbours, and to about 0.03 electron. In our tests an imbalance of under 0.2 electron followed the gradient poorly.", "Where the asymmetry is near 1, Vzz's sign and axis say little."]}, "run_times": {"this_property": ["r²SCAN+rVV10 single point with electric field gradients (16 atoms, 75 k-points): 43 s on 4 vCPUs (Intel Xeon).", "r²SCAN+rVV10 single point (16 atoms, 75 k-points): 55 s on 4 vCPUs (Intel Xeon).", "Together these used 6.5 vCPU-minutes."]}}